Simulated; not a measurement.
{"formula": "CsTlMn2Cl6", "space_group": "C2/c", "property": "magnetic ground state among collinear orders", "method": {"name": "r²SCAN+U+rVV10 (U = 1.7 eV on Mn)", "program": "dft", "known_error": "On oxides and halides with a U in our tests, it told rightly whether a magnet has a net moment or is an antiferromagnet in 158 of 184, missed measured ordered moments by 0.3 μB on average, and gave an order to 10 of 11 that really have none."}, "notes": ["The moments are spins alone, and a site's is that within a sphere whose radius is about 0.4 of its atom's shortest bond.", "A label such as Cl1 counts that element's sites, in the structure's order.", "The values with spin–orbit coupling rest on a further run, with no atom moved and the spins started along c. All the others leave it out.", "In our tests on five chlorides and bromides, the gap in r²SCAN with a U was up to 1.5 eV too narrow.", "With spin–orbit coupling a gap in r²SCAN+U+rVV10 is usually too narrow, so it needn't be nearer the real one than the gap without."], "caution": "Some of these results are doubtful; see the notes after them.", "values": {"magnetic_order": "antiferromagnetic", "kind_of_order_is_decided_in_this_method": true, "net_moment_μB_per_formula_unit": 0.0, "site_moments_μB": {"Mn": [4.3, -4.3], "Cl1": [0.03, -0.03], "Cl3": [0.04, -0.04]}, "with_spin_orbit": {"sizes_of_spin_moments_μB": {"Mn": 4.3}}, "without_it_on_the_same_k_points": {"sizes_of_spin_moments_μB": {"Mn": 4.3}}, "list_of_orders": [{"order": "spins opposed in all of the Mn–Mn pairs at 4.18 Å, all at 5.29 Å and all at 6.38 Å", "energy_meV_per_magnetic_atom": -14.9}, {"order": "the ground state's order (spins opposed in all of the Mn–Mn pairs at 4.18 Å, all at 5.29 Å and none at 6.38 Å)", "energy_meV_per_magnetic_atom": -14.8}, {"order": "spins opposed in all of the Mn–Mn pairs at 4.18 Å, none at 5.29 Å and none at 6.38 Å", "energy_meV_per_magnetic_atom": -14.7}, {"order": "spins opposed in all of the Mn–Mn pairs at 4.18 Å, none at 5.29 Å and all at 6.38 Å", "energy_meV_per_magnetic_atom": -14.7}, {"order": "parallel spins", "energy_meV_per_magnetic_atom": 0}]}, "structure": {"cell": {"a": 14.392, "b": 12.05, "c": 7.34, "beta": 107.11}, "sites": [["Cs", "4e", 0, 0.2004, 0.25], ["Tl", "4e", 0, 0.6421, 0.25], ["Mn", "8f", 0.2227, 0.0829, 0.7564], ["Cl", "8f", 0.1094, 0.4402, 0.1571], ["Cl", "8f", 0.1348, 0.0313, -0.0171], ["Cl", "8f", 0.1899, 0.2688, 0.6797]], "relaxed_in": "r²SCAN+U+rVV10 (U = 1.7 eV on Mn)", "starting_structure": "a calculated one from the Alexandria database"}, "ground_state": {"method": "r²SCAN+U+rVV10", "program": "dft", "energy_above_hull_meV_per_atom": 107}, "notes_on_the_results": {"notes": ["By their coarse meshes of k-points, the list's energies can be several meV off.", "In a separate calculation of its elastic constants at 0 K, a strain lowered the structure's energy, so it came out mechanically unstable. These values are for it undistorted.", "The crystal's relaxation moved far from the starting structure.", "Spins are opposed in all of the Mn–Mn pairs at 4.18 Å and in all at 5.29 Å. The spins form alternating (001) layers, 3.5 Å apart.", "This is the lowest state found from 15 collinear starts. The list's distances and energies, per Mn, are from rougher runs with fewer k-points, on the structure relaxed from parallel spins. With the full k-points, and relaxed only where that promised a gain, this state lies 14.8 meV per Mn below parallel spins. The order that is lowest in the list has no final run to set against this one, so the pattern of the opposed spins is in doubt. The list leaves out further states, from −7.7 up."]}}